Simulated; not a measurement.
{"formula": "CsMgCoH6", "space_group": "P312", "property": "elastic stiffness", "method": {"name": "r²SCAN, from the stresses under strains of about 1% with the atoms relaxed, at 0 K", "program": "dft", "known_error": "In our tests of r²SCAN on semiconductors and insulators without moments, the bulk modulus was typically 6% from the measured one (167 crystals), and the shear modulus 4%, mostly too high (57)."}, "notes": ["The constants are the independent ones, in Voigt's notation, with x along a and y in the plane of a and b.", "The first three moduli are a polycrystal's, as Hill's means of Reuss's and Voigt's bounds, and they give the sound speeds and the Debye temperature. The hydrostatic bulk modulus is a single crystal's, in the limit of zero pressure. The minimum conductivity is Cahill's estimate of what vibrations alone would carry in the same solid fully disordered, at high temperature, and isn't the crystal's.", "An elastically stable crystal can still have unstable vibrations.", "The remaining notes are on the crystal's structure and ground state.", "The gap in r²SCAN is typically 20 to 30% too narrow, by our tests."], "caution": "Some of these results are doubtful; see the notes after them.", "structure": {"cell": {"a": 4.643, "c": 6.378}, "sites": [["Cs", "1a", 0, 0, 0], ["Mg", "1d", "1/3", "2/3", 0.5], ["Co", "1f", "2/3", "1/3", 0.5], ["H", "6l", 0.405, 0.0722, 0.6466]], "relaxed_in": "r²SCAN", "starting_structure": "a calculated one from the Alexandria database"}, "values": {"bulk_modulus_GPa": 31.6, "shear_modulus_GPa": 14.8, "young_modulus_GPa": 38.4, "poisson_ratio": 0.3, "elastically_stable": true, "elastic_constants_GPa": {"C11": 66.2, "C12": 23.7, "C13": 12.4, "C33": 58.0, "C44": 8.3, "C15": -3.5}, "density_g_per_cm3": 3.1, "hydrostatic_bulk_modulus_GPa": 31.4, "bulk_modulus_bounds_GPa": [31.4, 31.9], "shear_modulus_bounds_GPa": [12.6, 17.0], "universal_anisotropy_index": 1.8, "bulk_over_shear_modulus": 2.14, "young_moduli_along_x_y_z_GPa": [53.9, 53.9, 54.6], "linear_compressibilities_along_x_y_z_per_TPa": [9.29, 9.29, 13.3], "longitudinal_sound_speed_km_per_s": 4.07, "transverse_sound_speed_km_per_s": 2.19, "mean_sound_speed_km_per_s": 2.44, "debye_temperature_K": 307, "minimum_lattice_thermal_conductivity_W_per_m_K": 0.84}, "ground_state": {"method": "r²SCAN", "program": "dft", "energy_above_hull_meV_per_atom": 0, "magnetic_order": "none"}, "notes_on_the_results": {"notes": ["The crystal is so anisotropic that its polycrystal's shear modulus, and what follows from that, is only a rough guide."]}, "run_times": {"this_property": ["r²SCAN relaxation in a fixed cell for the elastic constants, 4 runs (9 atoms, 245 k-points): from 7 s (4 steps) to 7 s (5 steps) on 16 vCPUs (AMD EPYC), summing to 28 s.", "r²SCAN relaxation in a fixed cell for the elastic constants (9 atoms, 245 k-points, 1 step): 8 s on 4 vCPUs (AMD EPYC).", "Together these used 8.0 vCPU-minutes."]}}